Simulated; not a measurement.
{"formula": "LiCmSe2", "space_group": "I4_1/amd", "property": "a calculation that gave no result", "of": {"calculation": "magnetocrystalline anisotropy", "settings": {"functional": "r2SCAN", "self-consistent": true}}, "method": {"name": "magnetocrystalline anisotropy, for the crystal as relaxed in r²SCAN", "program": "dft"}, "notes": ["The remaining notes are on the crystal's structure and ground state.", "Nearly all the compounds of Cm from which the hull is built are copies of like elements' compounds, so a missing competing phase is likelier than usual.", "The gap in r²SCAN is typically 20 to 30% too narrow, by our tests.", "With spin–orbit coupling a gap in r²SCAN is usually too narrow, so it needn't be nearer the real one than the gap without.", "r²SCAN can choose the wrong magnetic order, or give one to a crystal that really has none."], "structure": {"origin_choice": 2, "cell": {"a": 5.785, "c": 11.763}, "sites": [["Li", "4a", 0, 0.75, 0.125], ["Cm", "4b", 0, 0.25, 0.375], ["Se", "8e", 0, 0.25, 0.1276]], "relaxed_in": "r²SCAN", "starting_structure": "a calculated one, made by putting other elements into a structure from the Materials Project or the Crystallography Open Database, with its cell estimated from like compounds, by learned potentials and a fit to DFT's volumes"}, "ground_state": {"method": "r²SCAN", "program": "dft", "energy_above_hull_meV_per_atom": 10, "magnetic_order": "antiferromagnetic"}, "notes_on_the_results": {"notes": ["The anisotropy is not settled, since second variation fails for a 5f shell, and self-consistent runs alone aren't made for an order of so low a symmetry. The finest k-mesh has 30 points, with 213 empty bands and a smearing of 0.05 eV.", "The remaining notes are on the crystal's structure and ground state.", "The crystal lies 10 meV per atom above another structure of this formula, one built by analogy with a form of LiPuSe₂, in space group R-3m."]}, "run_times": {"this_calculation": ["r²SCAN single point with force-theorem magnetic anisotropy (16 atoms, 30 k-points, spin-polarised): 41 s on 16 vCPUs (Intel Xeon).", "pymatgen, Ewald sums of magnetic dipoles: 1 s on 4 vCPUs (AMD EPYC).", "Together these used 11 vCPU-minutes."]}}